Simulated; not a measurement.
{"formula": "Ag2FeNpO6", "space_group": "C2/m", "property": "orbital make-up of the electronic states", "method": {"name": "r²SCAN+U (U = 2.5 eV on Fe and 1 eV on Np), with Löwdin's projections of the states", "program": "dft", "known_error": "We haven't tested it with a U on an f shell, and without a U another choice of orbitals often changes a share by 10 to 60% of itself, and typically moves a centre by 0.1 eV, or by 0.3 for an early metal's d and 0.7 for a metal's p."}, "notes": ["The DFT code projects the states on free atoms' orbitals, made orthogonal by Löwdin's method, and our own script averages over energy, so counts and shares are approximate.", "A shell's centre is the mean energy of the middle 80% of its filled states, over all its element's atoms, and its marks are the means around their 10% and 90% points. Its count includes its share of the bonds, so a formally empty shell has one too.", "What a shell has below the lowest energy that is counted, as in the 2s bands of N, O and F, is left out, so its count can be short.", "Energies are from the valence-band top, and states are counted down to −12 eV. A shell may have gaps between its marks, so its centre is a mean and needn't be a level. Weight in a distant band can pull a mark far out, and the centre too.", "The U lowers the filled states of the shell that it acts on and raises the empty ones, so these figures depend on its size.", "In reality the 5f states of Np are much changed by spin–orbit coupling and by correlation, which are left out, so their figures are only a rough guide.", "The shares of the highest filled and the lowest empty state are means over any states that are degenerate with them. Those within 0.3 eV can differ, since a flatter band nearby can outweigh that state.", "The rest of the states lies in shells that aren't named, such as most elements' outer s, or in no orbital, as between the atoms. Most metals' empty p shells aren't projected on, so their neighbours' counts and shares take in part of that weight.", "The d shell of Np is wide enough to take in part of the neighbours' states, so its weight in the filled states can be too high.", "The remaining notes are on the crystal's structure and ground state.", "In our tests on oxides, the gap in r²SCAN with a U missed measured ones by 0.5 eV on average, and was about as often too wide as too narrow.", "With spin–orbit coupling a gap in r²SCAN+U is usually too narrow, so it needn't be nearer the real one than the gap without.", "r²SCAN+U can choose the wrong magnetic order, or give one to a crystal that really has none."], "structure": {"cell": {"a": 9.585, "b": 5.681, "c": 5.534, "beta": 125.16}, "sites": [["Ag", "4i", 0.2483, 0, 0.7577], ["Fe", "2a", 0, 0, 0], ["Np", "2d", 0, 0.5, 0.5], ["O", "4i", 0.2496, 0, 0.3434], ["O", "8j", 0.0485, 0.248, 0.7995]], "relaxed_in": "r²SCAN+U (U = 2.5 eV on Fe and 1 eV on Np)", "starting_structure": "a calculated one from the Alexandria database"}, "values": {"filled_shells": {"Ag 4d": {"electrons_per_atom": 9.8, "centre_eV": -1.59, "lower_mark_eV": -3.5, "upper_mark_eV": -0.4}, "Fe 3d": {"electrons_per_atom": 5.6, "centre_eV": -6.15, "lower_mark_eV": -7.1, "upper_mark_eV": -2.3}, "Np 6d": {"electrons_per_atom": 1.8, "centre_eV": -4.26, "lower_mark_eV": -5.5, "upper_mark_eV": -1.9}, "Np 5f": {"electrons_per_atom": 3.5, "centre_eV": -2.45, "lower_mark_eV": -4.2, "upper_mark_eV": -0.7}, "O 2p": {"electrons_per_atom": 4.7, "centre_eV": -2.96, "lower_mark_eV": -5.1, "upper_mark_eV": -0.5}}, "shares_within_0.3_eV_of_the_valence_band_top_percent": {"O 2p": 53, "Ag 4d": 38, "Np 5f": 4, "Fe 3d": 2, "the rest": 2}, "shares_within_0.3_eV_of_the_conduction_band_bottom_percent": {"Np 5f": 97, "Ag 4d": 2, "O 2p": 1}, "shares_of_the_highest_filled_state_percent": {"O 2p": 56, "Ag 4d": 24, "Np 5f": 12, "Fe 3d": 4, "the rest": 4}, "shares_of_the_lowest_empty_state_percent": {"Np 5f": 98, "the rest": 2}}, "ground_state": {"method": "r²SCAN+U", "program": "dft", "energy_above_hull_meV_per_atom": 82, "magnetic_order": "antiferromagnetic"}, "run_times": {"this_property": ["r²SCAN+U single point with density of states (20 atoms, 120 k-points, 700-point k-mesh for the density of states, spin-polarised): 58 s on 16 vCPUs (AMD EPYC)."]}}